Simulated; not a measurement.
{"formula": "CuGa5Se8", "space_group": "P-42m", "property": "refractive index and optical absorption", "method": {"name": "r²SCAN by independent particles, moved to HSE06's gap, without excitons, local fields, phonons or spin–orbit coupling", "program": "dft", "known_error": "In our tests on 54 crystals with direct gaps over 1.2 eV, it missed the refractive index measured below the gap by 3% on average, while Abbe numbers were about a quarter too high, and absorption near the edge was often only half the measured."}, "notes": ["The onsets share the error of HSE06's gap. In our tests on 80 compounds of Cu or Ag, HSE06 missed the measured gap by 0.35 eV on average, and was usually too narrow.", "The remaining notes are on the crystal's structure and ground state.", "r²SCAN puts Cu's and Ag's filled d levels too high, so such a compound's gap is typically 0.6 to 1.1 eV too narrow, and can close."], "caution": "Some of these results are doubtful; see the notes after them.", "structure": {"cell": {"a": 5.467, "c": 11.195}, "sites": [["Cu", "1a", 0, 0, 0], ["Ga", "1b", 0.5, 0.5, 0.5], ["Ga", "4m", 0, 0.5, 0.2455], ["Se", "4n", 0.2351, 0.2351, 0.3837], ["Se", "4n", 0.2592, 0.2592, 0.8802]], "relaxed_in": "r²SCAN", "starting_structure": "a calculated one from the Materials Project"}, "values": {"refractive_index_at_long_wavelengths": 2.69, "electronic_permittivity": 7.23, "refractive_index_at_589_nm": 2.97, "refractive_index_at_589_nm_by_polarisation": {"across c": 2.9, "along c": 3.1}, "birefringence_at_long_wavelengths": 0.089, "birefringence_at_589_nm": 0.2, "abbe_number": null, "onset_of_direct_absorption_at_1_per_μm_eV": 1.66, "onset_above_band_gap_eV": 0.19, "onset_of_direct_absorption_at_10_per_μm_eV": 2.82, "direct_absorption_at_589_nm_per_μm": 3.9, "efficiency_of_an_ideal_solar_cell_0.5_μm_thick_by_direct_absorption_percent": 25.0}, "measured": ["Measured: electronic permittivity 7 (polycrystal, 295 K, Sellmeier fit to ellipsometric refractive index).", "Measured: refractive index 2.62 (polycrystal, 295 K, Cauchy fit to ellipsometric refractive index).", "Measured: refractive index 2.67 (polycrystal, at 1550 nm, 295 K, spectroscopic ellipsometry at 0.8 eV)."], "ground_state": {"method": "r²SCAN", "program": "dft", "energy_above_hull_meV_per_atom": 2, "magnetic_order": "none"}, "notes_on_the_results": {"notes": ["Every transition is moved up by 0.65 eV, which makes the least direct gap 1.57 eV, as in HSE06. The band gap in HSE06 is 1.47 eV, and without phonons nothing is absorbed between the two.", "The transition across r²SCAN's least direct gap, at Γ, is allowed: its Kane energy 2|p|²/m is 1.94 eV, as a mean over polarisations (2.9 across c and 0.00 along c). That is summed over the 2 transitions within about 0.03 eV of the lowest.", "Some polarisation reaches 1 per μm at 1.61 eV, and at 1.83 eV all of them do, a spread of 0.22 eV. By axis, it is first reached at 1.61 eV across c and 1.83 eV along c.", "Up to 9 eV, the mean ε₂, smoothed, has peaks of 11 at 5.8 eV and 10 at 6.6 eV.", "Light of 589 nm lies above the direct gap, so the index there is the real part of a complex one, which we haven't tested and which can change fast with the wavelength. The mean index rises by 0.0586 from 656 to 486 nm, for an Abbe number of 33.6, which doesn't count, since the crystal absorbs at or near those wavelengths.", "Sunlight (AM1.5G) offers 30.1 mA/cm² above the band gap of 1.47 eV, of which a film 500 nm thick on a mirror, with no reflection at its front, absorbs 23.3 by direct transitions. With only the radiative loss of a perfect absorber with that gap, a film's efficiency would be 25.0%."]}, "run_times": {"this_property": ["HSE06 single point with band energies (14 atoms, 75 k-points, bands at 4 k-points): 89 s on 16 vCPUs (Intel Xeon).", "r²SCAN single point with independent-particle optics, 2 runs (14 atoms, 100 k-points): 41 s (1 k-point for the optics, 21 empty bands) and 13 min (62 empty bands) on 4 vCPUs (AMD EPYC).", "Together these used 77 vCPU-minutes."]}}